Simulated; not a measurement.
{"material": "Pt(111) on HfO₂(210) (polar orthorhombic hafnia structure)", "family": "metal films on oxides and halides", "design": {"metal": "Pt(111)", "substrate": "o-HfO2(210)"}, "interface": "Pt(111) on HfO₂(210) (polar orthorhombic hafnia structure)", "metal_structure": "fcc", "model": "A clean film on a clean face, at 0 K. It is strained to a common cell with at least six of its atoms to a layer, and never to a smaller one or a multiple of that, even where the two lattices match, so it usually meets the face at many different sites. The work of adhesion is the work to part them, or twice the metal's surface energy if that is less. The contact angle follows from it by the Young–Dupré equation.", "method": "r²SCAN+rVV10 with PAW at 450 eV, in the DFT code. The learned potential PET-MAD searched for the face's reconstruction and the film's placing, and DFT relaxed the lowest that it found, with the ceramic's lower half held and the film's outer layers rigid. There is no dipole correction. Each material's crystal and surface energy, and an insulator's band edges, were calculated once beforehand, and aren't among this design's timed runs.", "check_against_measurements": {"summary": "The work of adhesion was compared with published wetting, mostly read at second hand (Harding 1970, Ogino 1973, Li 1992, Gladkikh 2015, and others). Nearly all is of liquid drops, whose works were divided by 0.78, the median ratio of the liquids' measured tensions to the calculated surface energies. On 46 pairs, changes were 0.73 J/m² off, against 0.84 for predicting none, but changes of substrate alone were no better than predicting none, and Fe, Co and Ni on silica came out about 1 J/m² too low. So the least change is supported only for a change of metal. A single contact angle, fitted to all pairs, does better, at 0.60. Pairs that reacted in the laboratory were left out, though some are allowed here, such as Ti on MgO. The angle was not scored, and the height and the barrier are unchecked. Three pairs that were found later, on Y₂O₃ and BaTiO₃, were missed by 0.4 to 0.6 J/m², and leave those figures nearly as they are. Only 16 of the listed crystals were compared, so the rest are unchecked, as are films of Sb, Bi and compounds.", "properties": {"work of adhesion": {"bar": "missed, with an error in a change of 0.73 J/m² where at most 0.45 was allowed, and 73% of signs right where 80% were needed", "least_change_taken_as_resolved": "0.8 J/m²"}}, "failed": {"a work of adhesion's change between two substrates": "an error in a change of 0.68 J/m², against a bar of 0.45 and 0.60 for predicting no change"}}, "known_limit": "The work to part is the strained film's, while the metal's surface energy is the unstrained one. The contact angle, the cap on the work of adhesion and any interface energy therefore mix the two, and may be biased where the strain changes the film's area by over 5%, as it does in this cell. The size of that bias wasn't calculated.", "work_of_adhesion_J_per_m2": 1.57, "work_to_part_J_per_m2": 1.57, "work_to_part_before_sides_relax_J_per_m2": 2.07, "work_to_part_by_PET_MAD_J_per_m2": 1.09, "contact_angle_degrees": 104, "metal_surface_energy_J_per_m2": 2.1, "ceramic_surface_energy_mean_of_both_faces_J_per_m2": 1.91, "first_layer_above_highest_ceramic_atom_angstrom": 2.0, "first_layer_to_nearest_ceramic_atom": {"Pt–O": {"least_angstrom": 2.01, "mean_angstrom": 2.82}, "Pt–Hf": {"least_angstrom": 2.71, "mean_angstrom": 3.15}}, "in_the_top_angstrom_of_a_cell_of_the_bare_face": "4 O and 2 Hf", "area_angstrom2": 57.1, "film_principal_strains": [0.0493, 0.0192], "angle_as_laid_between_film_shortest_in_plane_bond_and_face_shortest_repeat_degrees": 29.3, "k_mesh": [5, 2, 1], "electron_barrier_with_HSE06_edges_eV": 3.47, "ceramic_HSE06_gap_on_its_mesh_eV": 6.14, "barrier_range_over_the_middle_atoms_eV": 0.99, "barrier_definition": "The bulk's HSE06 conduction edge, lined up on the electrostatic potential at the slab's middle atoms, less the slab's r²SCAN+rVV10 Fermi level. The range is the span of those atoms' line-ups. That span is between single sites of a thin, relaxed slab, and isn't the mean's error. In 173 test designs the innermost atoms alone moved the mean by at most about 0.25 eV.", "bulk_HSE06_and_r2SCAN_edges_seconds_on_16_CPUs": 103, "crystals": ["HfO₂ is indexed in Pca21, with a = 5.230 Å, b = 5.018 Å, c = 5.045 Å, as DFT relaxed it. It started from the Materials Project's entry mp-685097, which PET-MAD relaxed first."], "structure_relaxed_by_PET_MAD": {"cell_angstrom": [[0.0, 5.045, 0.0], [-11.317, 0.0, 0.0], [0.0, 0.0, 28.434]], "elements": ["O", "Hf", "Hf", "O", "O", "O", "O", "O", "O", "Hf", "Hf", "O", "O", "Hf", "Hf", "O", "O", "O", "O", "O", "O", "Hf", "Hf", "O", "O", "Hf", "Hf", "O", "O", "O", "O", "O", "O", "Hf", "Hf", "O", "O", "Hf", "Hf", "O", "O", "O", "O", "O", "O", "Hf", "Hf", "O", "Pt", "Pt", "Pt", "Pt", "Pt", "Pt", "Pt", "Pt", "Pt", "Pt", "Pt", "Pt", "Pt", "Pt", "Pt", "Pt", "Pt", "Pt", "Pt", "Pt", "Pt", "Pt", "Pt", "Pt", "Pt", "Pt", "Pt", "Pt", "Pt", "Pt", "Pt", "Pt"], "positions_angstrom": [[-1.118, 0.884, 5.508], [-11.105, 2.067, 6.302], [-5.376, 0.134, 6.146], [-6.917, 1.157, 5.5], [-3.79, 1.349, 6.277], [-3.675, 3.916, 6.505], [-9.489, 0.938, 6.467], [-9.478, 3.449, 6.583], [-6.132, 3.438, 6.861], [-7.842, 2.287, 6.874], [-2.191, 0.112, 7.008], [-0.951, 3.43, 7.223], [-5.636, 0.897, 7.959], [-4.301, 2.605, 7.928], [-9.731, 4.888, 8.193], [-0.27, 0.979, 8.012], [-8.145, 1.214, 8.583], [-8.065, 3.75, 8.79], [-2.804, 1.268, 8.686], [-2.764, 3.77, 8.994], [-10.512, 3.242, 9.258], [-1.077, 2.526, 9.221], [-6.578, 0.004, 9.523], [-5.469, 3.215, 9.529], [-9.97, 0.702, 10.244], [-8.836, 2.468, 10.301], [-2.974, 0.03, 10.578], [-4.856, 0.75, 10.546], [-1.314, 1.269, 10.834], [-1.218, 3.798, 11.074], [-7.31, 1.223, 11.046], [-7.221, 3.74, 11.242], [-3.724, 3.483, 11.794], [-5.569, 2.45, 11.602], [-11.017, -0.009, 11.881], [-9.755, 3.312, 11.904], [-3.096, 0.876, 12.607], [-1.861, 2.583, 12.675], [-7.462, 4.896, 12.888], [-9.265, 0.816, 12.966], [-5.868, 1.05, 13.191], [-5.821, 3.592, 13.345], [-0.406, 1.309, 13.251], [-0.314, 3.785, 13.527], [-8.375, 3.564, 14.206], [-10.088, 2.498, 13.815], [-4.288, 4.784, 13.738], [-2.934, 3.318, 14.253], [-8.32, 8.573, 16.24], [-6.922, 6.002, 16.307], [-11.2, 8.547, 16.31], [-9.788, 6.051, 16.305], [-14.015, 8.424, 16.263], [-12.593, 5.973, 16.307], [-16.841, 8.493, 16.328], [-15.45, 5.919, 16.267], [-8.366, 5.14, 18.491], [-6.987, 7.675, 18.502], [-11.197, 5.172, 18.523], [-9.785, 7.702, 18.494], [-14.028, 5.098, 18.484], [-12.638, 7.666, 18.498], [-16.86, 5.14, 18.52], [-15.446, 7.636, 18.512], [-8.382, 6.815, 20.668], [-6.968, 4.293, 20.668], [-11.211, 6.815, 20.668], [-9.797, 4.293, 20.668], [-14.041, 6.815, 20.668], [-12.626, 4.293, 20.668], [-16.87, 6.815, 20.668], [-15.455, 4.293, 20.668], [-8.382, 8.497, 22.934], [-6.968, 5.974, 22.934], [-11.211, 8.497, 22.934], [-9.797, 5.974, 22.934], [-14.041, 8.497, 22.934], [-12.626, 5.974, 22.934], [-16.87, 8.497, 22.934], [-15.455, 5.974, 22.934]]}, "structure_relaxed_by_DFT": {"cell_angstrom": [[0.0, 5.045, 0.0], [-11.317, 0.0, 0.0], [0.0, 0.0, 28.434]], "elements": ["O", "Hf", "Hf", "O", "O", "O", "O", "O", "O", "Hf", "Hf", "O", "O", "Hf", "Hf", "O", "O", "O", "O", "O", "O", "Hf", "Hf", "O", "O", "Hf", "Hf", "O", "O", "O", "O", "O", "O", "Hf", "Hf", "O", "O", "Hf", "Hf", "O", "O", "O", "O", "O", "O", "Hf", "Hf", "O", "Pt", "Pt", "Pt", "Pt", "Pt", "Pt", "Pt", "Pt", "Pt", "Pt", "Pt", "Pt", "Pt", "Pt", "Pt", "Pt", "Pt", "Pt", "Pt", "Pt", "Pt", "Pt", "Pt", "Pt", "Pt", "Pt", "Pt", "Pt", "Pt", "Pt", "Pt", "Pt"], "positions_angstrom": [[-1.118, 0.884, 5.508], [-11.105, 2.067, 6.302], [-5.376, 0.134, 6.146], [-6.917, 1.157, 5.5], [-3.79, 1.349, 6.277], [-3.675, 3.916, 6.505], [-9.489, 0.938, 6.467], [-9.478, 3.449, 6.583], [-6.132, 3.438, 6.861], [-7.842, 2.287, 6.874], [-2.191, 0.112, 7.008], [-0.951, 3.43, 7.223], [-5.636, 0.897, 7.959], [-4.301, 2.605, 7.928], [-9.731, 4.888, 8.193], [-0.27, 0.979, 8.012], [-8.145, 1.214, 8.583], [-8.065, 3.75, 8.79], [-2.804, 1.268, 8.686], [-2.764, 3.77, 8.994], [-10.512, 3.242, 9.258], [-1.077, 2.526, 9.221], [-6.578, 0.004, 9.523], [-5.469, 3.215, 9.529], [-9.963, 0.691, 10.238], [-8.826, 2.47, 10.292], [-2.966, 0.03, 10.571], [-4.854, 0.738, 10.548], [-1.296, 1.257, 10.812], [-1.2, 3.794, 11.116], [-7.306, 1.227, 11.037], [-7.237, 3.744, 11.243], [-3.704, 3.454, 11.732], [-5.551, 2.47, 11.58], [-10.986, -0.017, 11.857], [-9.822, 3.263, 11.872], [-3.072, 0.88, 12.587], [-1.853, 2.564, 12.675], [-7.426, 4.916, 12.877], [-9.249, 0.775, 12.915], [-5.835, 1.082, 13.152], [-5.793, 3.617, 13.332], [-0.389, 1.292, 13.212], [-0.268, 3.762, 13.679], [-8.355, 3.539, 14.099], [-10.038, 2.439, 13.798], [-4.283, 4.831, 13.733], [-2.928, 3.363, 14.178], [-8.395, 8.597, 16.138], [-7.042, 6.028, 16.215], [-11.374, 8.726, 16.032], [-9.888, 6.121, 16.24], [-14.155, 8.441, 16.189], [-12.689, 6.1, 16.234], [-16.941, 8.493, 16.196], [-15.561, 5.963, 16.193], [-8.475, 5.136, 18.373], [-7.092, 7.678, 18.395], [-11.297, 5.14, 18.377], [-9.901, 7.745, 18.346], [-14.122, 5.11, 18.362], [-12.701, 7.709, 18.378], [-16.964, 5.112, 18.391], [-15.539, 7.642, 18.404], [-8.478, 6.782, 20.52], [-7.063, 4.26, 20.52], [-11.307, 6.782, 20.52], [-9.892, 4.26, 20.52], [-14.136, 6.782, 20.52], [-12.722, 4.26, 20.52], [-16.966, 6.782, 20.52], [-15.551, 4.26, 20.52], [-8.478, 8.464, 22.787], [-7.063, 5.941, 22.787], [-11.307, 8.464, 22.787], [-9.892, 5.941, 22.787], [-14.136, 8.464, 22.787], [-12.722, 5.941, 22.787], [-16.966, 8.464, 22.787], [-15.551, 5.941, 22.787]]}, "run_times": ["search of a film's placings with PET-MAD (80 atoms): 83 s on 16 vCPUs (AMD EPYC).", "r²SCAN+rVV10 relaxation of a slab, 5 runs (32 to 80 atoms): 56 to 373 s each on 16 vCPUs (AMD EPYC, Intel Xeon).", "r²SCAN+rVV10 levels of a slab (80 atoms): 95 s on 16 vCPUs (Intel Xeon)."]}